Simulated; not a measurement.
{"formula": "ZrCoSi", "space_group": "Cmcm", "property": "altermagnetism and spin splitting", "method": {"name": "r²SCAN", "program": "dft", "known_error": "Its classing of a given order agreed with a second analysis for all 137 antiferromagnets in our tests, so it is as sure as the calculated order and structure."}, "notes": ["In the calculated order, spins are opposed in half of the Co–Co pairs at 2.58 Å and in all at 3.51 Å. The real crystal's pattern can be another.", "The remaining notes are on the crystal's structure and ground state.", "r²SCAN puts the magnetic metals Cr, Fe and Co too low in energy beside many of their compounds, so one that has been made can seem unstable, most of all where that element is among its competing phases."], "caution": "The crystal's structure or ground state is in some doubt; see the notes after the results.", "structure": {"cell": {"a": 3.511, "b": 9.704, "c": 5.168}, "sites": [["Zr", "4c", 0, 0.2997, 0.25], ["Co", "4a", 0, 0, 0], ["Si", "4c", 0, 0.5844, 0.25]], "relaxed_in": "r²SCAN", "starting_structure": "a calculated one from the Alexandria database"}, "values": {"is_altermagnet": false, "largest_spin_moment_within_a_sphere_μB": 0.53}, "ground_state": {"method": "r²SCAN", "program": "dft", "energy_above_hull_meV_per_atom": 55, "magnetic_order": "antiferromagnetic"}, "notes_on_the_results": {"notes": ["It isn't an altermagnet, since a translation takes one spin's atoms to the other's, which makes the two spins' bands the same at every k-point. None of the orders that were searched is one.", "The remaining notes are on the crystal's structure and ground state.", "The crystal lies 55 meV per atom above another structure of this formula, one from the Materials Project in space group Pnma.", "DFT often gives a metal weak moments that the real one lacks, so this one's may not be real."]}}